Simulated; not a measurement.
{"formula": "La2NiSiN", "space_group": "P2_1/m", "property": "optical response and colour of a metal", "method": {"name": "r²SCAN", "program": "dft", "known_error": "In our tests on 21 metals, its reflectance near 633 nm missed the measured one by 4 percentage points in the median, but by 19 to 28 in copper, TiN and AuAl₂, and in an earlier test by 38 in VN."}, "notes": ["The spectrum is that of independent particles, without local fields or spin–orbit coupling. The free electrons' damping isn't calculated, but taken as 0.1 eV. The transitions between bands are smeared by 0.1 eV, and their lifetimes, which would smooth peaks and dips, are left out.", "A reflectance is a flat surface's at normal incidence, and the colour is that of its mirror reflection in daylight. They and ε are means over polarisations. The film is free-standing and has that mean ε, and the sunlight is AM1.5G. The sphere is far smaller than the wavelength, and a value for a range is a mean over photon energy.", "r²SCAN misplaces the f levels of La, so the transitions from or to them are unreliable.", "The lowest plasmon is taken as the first energy at which ε₁ rises through zero with an ε₂ under 2, or under 5 if that zero is sharp. The strongest peak of energy loss can lie far higher. Over 8 eV ε₁ often grazes zero, so the plasmon can be many eV wide, and another zero could have counted. Its energy hasn't been tested against measurement."], "values": {"unscreened_plasma_energy_of_free_electrons_eV": 2.28, "least_unscreened_plasma_energy_over_polarisations_eV": 1.22, "polarisation_of_plasmon_and_onset": "in the direction in which the crystal conducts best", "lowest_plasmon_eV": 12.74, "interband_onset_eV": null, "reflectance_percent": {"450 nm": 37, "550 nm": 38, "633 nm": 36, "650 nm": 37}, "permittivity_at_633_nm": {"ε1": 5.0, "ε2": 9.9}, "interband_ε2": {"0.5 eV": 39, "0.75 eV": 32, "1 eV": 16, "1.25 eV": 11, "1.5 eV": 12, "2 eV": 9.7, "3 eV": 9.1, "5 eV": 7.5}, "colour_CIELAB": {"L*": 68, "a*": -3, "b*": 1, "C*": 3}, "sunlight_absorbed_by_an_opaque_piece_percent": 56, "daylight_through_a_10_nm_film_percent": 39, "width_of_hyperbolic_range_eV": 0.0, "absorption_of_a_small_sphere_in_water_um2_per_um3": {"400 to 700 nm": 17, "700 to 1350 nm": 8.5}, "mean_interband_ε2_from_800_to_2500_nm": 21}, "structure": {"cell": {"a": 6.547, "b": 3.891, "c": 8.52, "beta": 108.33}, "sites": [["La", "2e", 0.2095, 0.25, 0.3867], ["La", "2e", 0.2201, 0.25, 0.9635], ["Ni", "2e", 0.5313, 0.25, 0.7549], ["Si", "2e", 0.6721, 0.25, 0.3031], ["N", "2e", 0.8354, 0.25, 0.8351]], "relaxed_in": "r²SCAN", "starting_structure": "a calculated one from the Alexandria database"}, "ground_state": {"method": "r²SCAN", "program": "dft", "energy_above_hull_meV_per_atom": 92, "magnetic_order": "none"}, "notes_on_the_results": {"notes": ["The free electrons' plasma energy is 2.28 eV (3.5 along b, 1.4 along a and 1.2 perpendicular to the ab plane). The plasmon is given for light polarised in the direction in which the crystal conducts best. That polarisation's ε₁ first rises through zero at 1.69 eV, but with an ε₂ of 6.9 that is too damped to count as a plasmon. The lowest zero that is sharp, or has little loss, is the plasmon at 12.74 eV.", "Up to 8 eV, the mean ε₂ of the transitions between bands has a local peak of 39 at 0.5 eV. For light polarised in the direction in which the crystal conducts best, the ε₂ of the transitions between bands is already over 1 at 0.3 eV, the lowest energy that is looked at, so no onset is given. A clear window, in which it stays under 1 just above the plasmon, is looked for only where the plasmon lies under 5 eV.", "At 633 nm, depending on the polarisation, the reflectance runs from 34 to 40%, a contrast of 6 points.", "The absorption of a small sphere of it in water has no strong, clear peak between 0.5 and 5 eV, but rises to 45 μm² per μm³ by 5 eV. The sphere's plasmon needs ε₁ near −3.5 and a small ε₂.", "From 0.3 eV, the lowest energy that is looked at, to 1.69 eV, ε₁ is negative for one polarisation and positive for another, and that is the widest of several such stretches. But to count as hyperbolic it has to be larger in size than ε₂ in both, and no such range is 0.05 eV wide. Within that stretch it comes nearest at 1.22 eV, where ε is −8.8 + 11i along b and 7.3 + 9.0i at 23° from c."]}, "run_times": {"this_property": ["r²SCAN single point with independent-particle optics (10 atoms, 280 k-points, 140-point k-mesh for the optics, 168 bands, k·p interpolation between the k-points): 4.3 min on 4 vCPUs (Intel Xeon)."]}}